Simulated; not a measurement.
{"series": "A surface atom desorbs with its end groups (the surface: Si(111), with one H on each top Si atom; the site: 1; the atom's end groups: X₂; the atom's bonds to the solid: 2; the earlier steps: 1 × HX; what leaves with it: X₂)", "what_changes": "the halogen X", "about": "These values are gathered from the members' own records, and the series may have further members that aren't given here. A pair of members is compared in the methods that have both. The methods disagree on it if two put it in opposite orders, each by more than any stated margin, and it's otherwise too close to tell if one is within that margin. Signs are counted likewise. A percentage is null where the mean size is within the margin. Agreement between methods doesn't show that they're right.", "quantities": [{"quantity": "the largest rise on the whole way from the reactants to the products, any desorption included, in eV", "methods_and_checks": ["Plane-wave PAW DFT on slabs in the DFT code, with no zero-point terms. A learned potential proposed the structures, r²SCAN+rVV10 converged them, and any other method is a single point on those. Against seven measured activation energies of eliminations from silanes, halodisilanes and germanes in the gas, r²SCAN+rVV10 with zero-point terms was off by 0.18 eV on average (8%), and missed our mark on the changes between like reactions (0.28 eV off, or about 100% of their mean size). On those molecules ωB97M-V (7%) and CCSD(T) (5%) met our marks. Taking SiF₂, SiCl₂, GeCl₂ or GeBr₂ out of a whole dimer on a perfect (100) terrace needed about twice the energy that their measured desorption temperatures imply (2.1 eV or 93% more, for an assumed prefactor of 10¹⁴ per second), which missed our mark, so a real face probably loses them by another route. RPBE has no dispersion term, so can put a state that dispersion binds, as it does a large adsorbed molecule, far too high. The methods' agreement is therefore also counted without it."], "members": [{"member": "F", "note": "No saddle was found.", "r²SCAN+rVV10": 3.26, "HSE06-D3(BJ)": 3.26, "rev-vdW-DF2": 2.65, "RPBE": 2.04}, {"member": "Cl", "note": "Its own record lists a doubt.", "r²SCAN+rVV10": 3.17, "HSE06-D3(BJ)": 3.39, "rev-vdW-DF2": 2.69, "RPBE": 1.92}], "agreement": {"margin": 0.03, "all methods but RPBE": {"on_each_member's_sign": {"agree": 2, "disagree": 0}, "on_each_pair's_order": {"agree": 0, "disagree": 1}}, "all methods": {"on_each_member's_sign": {"agree": 2, "disagree": 0}, "on_each_pair's_order": {"agree": 0, "disagree": 1}}, "HSE06-D3(BJ) against r²SCAN+rVV10": {"on_each_member's_sign": {"agree": 2, "disagree": 0}, "on_each_pair's_order": {"agree": 0, "disagree": 1}, "mean_difference": 0.11, "mean_absolute_difference_as_percent_of_the_mean_size": 3.4, "mean_absolute_difference_in_changes_between_members_as_percent_of_their_mean_size": 244.4}, "rev-vdW-DF2 against r²SCAN+rVV10": {"on_each_member's_sign": {"agree": 2, "disagree": 0}, "on_each_pair's_order": {"agree": 0, "disagree": 1}, "mean_difference": -0.545, "mean_absolute_difference_as_percent_of_the_mean_size": 17.0, "mean_absolute_difference_in_changes_between_members_as_percent_of_their_mean_size": 144.4}, "RPBE against r²SCAN+rVV10": {"on_each_member's_sign": {"agree": 2, "disagree": 0}, "on_each_pair's_order": {"agree": 1, "disagree": 0}, "mean_difference": -1.23, "mean_absolute_difference_as_percent_of_the_mean_size": 38.4, "mean_absolute_difference_in_changes_between_members_as_percent_of_their_mean_size": 33.3}}}, {"quantity": "the reaction energy, in eV", "methods_and_checks": ["Plane-wave PAW DFT on slabs in the DFT code, with no zero-point terms. A learned potential proposed the structures, r²SCAN+rVV10 converged them, and any other method is a single point on those. Against seven measured activation energies of eliminations from silanes, halodisilanes and germanes in the gas, r²SCAN+rVV10 with zero-point terms was off by 0.18 eV on average (8%), and missed our mark on the changes between like reactions (0.28 eV off, or about 100% of their mean size). On those molecules ωB97M-V (7%) and CCSD(T) (5%) met our marks. Taking SiF₂, SiCl₂, GeCl₂ or GeBr₂ out of a whole dimer on a perfect (100) terrace needed about twice the energy that their measured desorption temperatures imply (2.1 eV or 93% more, for an assumed prefactor of 10¹⁴ per second), which missed our mark, so a real face probably loses them by another route. RPBE has no dispersion term, so can put a state that dispersion binds, as it does a large adsorbed molecule, far too high. The methods' agreement is therefore also counted without it."], "members": [{"member": "F", "r²SCAN+rVV10": 3.26, "HSE06-D3(BJ)": 3.26, "rev-vdW-DF2": 2.65, "RPBE": 2.04}, {"member": "Cl", "note": "Its own record lists a doubt.", "r²SCAN+rVV10": 3.17, "HSE06-D3(BJ)": 3.39, "rev-vdW-DF2": 2.69, "RPBE": 1.73}], "agreement": {"margin": 0.03, "all methods but RPBE": {"on_each_member's_sign": {"agree": 2, "disagree": 0}, "on_each_pair's_order": {"agree": 0, "disagree": 1}}, "all methods": {"on_each_member's_sign": {"agree": 2, "disagree": 0}, "on_each_pair's_order": {"agree": 0, "disagree": 1}}, "HSE06-D3(BJ) against r²SCAN+rVV10": {"on_each_member's_sign": {"agree": 2, "disagree": 0}, "on_each_pair's_order": {"agree": 0, "disagree": 1}, "mean_difference": 0.11, "mean_absolute_difference_as_percent_of_the_mean_size": 3.4, "mean_absolute_difference_in_changes_between_members_as_percent_of_their_mean_size": 244.4}, "rev-vdW-DF2 against r²SCAN+rVV10": {"on_each_member's_sign": {"agree": 2, "disagree": 0}, "on_each_pair's_order": {"agree": 0, "disagree": 1}, "mean_difference": -0.545, "mean_absolute_difference_as_percent_of_the_mean_size": 17.0, "mean_absolute_difference_in_changes_between_members_as_percent_of_their_mean_size": 144.4}, "RPBE against r²SCAN+rVV10": {"on_each_member's_sign": {"agree": 2, "disagree": 0}, "on_each_pair's_order": {"agree": 1, "disagree": 0}, "mean_difference": -1.33, "mean_absolute_difference_as_percent_of_the_mean_size": 41.4, "mean_absolute_difference_in_changes_between_members_as_percent_of_their_mean_size": 244.4}}}]}